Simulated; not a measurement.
{"formula": "Na2S", "space_group": "P6_3/mmc", "property": "phonon spectrum", "method": {"name": "harmonic phonons by finite displacements in r²SCAN", "program": "Our DFT code for the forces and phonopy 4.13 for the interpolation, with our own scripts for the force constants and sums", "known_error": "In our tests of r²SCAN, 11 of 136 crystals with a measured structure had an imaginary mode, and in 7 crystals whose lowest mode was at 20i to 73i cm⁻¹, VASP's lay within 9 cm⁻¹ of it."}, "notes": ["The force constants are from frozen waves at 8 distinct wavevectors, on a superlattice that is at least 12 Å across.", "The LO–TO splitting is from Born charges and ε∞ found by perturbation theory in our DFT code with r²SCAN.", "The optical frequencies at Γ are without the shift of the longitudinal modes.", "The zone's boundary is listed only where a wave doubles the cell.", "The dispersion's lines are in the reciprocal axes of the conventional cell, and run from Γ up to the wave that doubles the primitive cell. A point with * is interpolated, which is least sure for the lowest branches, and can make a real mode imaginary. At ζ = 0 the longitudinal modes have their shift for that direction.", "A negative frequency is an imaginary one.", "The remaining notes are on the crystal's structure and ground state.", "A real form can lie above another if it is made at high pressure or temperature. DFT can also misrank two forms, as r²SCAN puts rutile above anatase, and hcp Co above bcc.", "The gap in r²SCAN is typically 20 to 30% too narrow, by our tests."], "caution": "Some of these results are doubtful; see the notes after them.", "structure": {"cell": {"a": 4.629, "c": 6.498}, "sites": [["Na", "2a", 0, 0, 0], ["Na", "2c", "1/3", "2/3", 0.25], ["S", "2d", "1/3", "2/3", 0.75]], "relaxed_in": "r²SCAN", "starting_structure": "a calculated one from the Materials Project"}, "values": {"has_imaginary_modes": true, "most_imaginary_frequency_cm-1": -90, "most_imaginary_at": "M", "highest_frequency_cm-1": 334, "optical_frequencies_at_gamma_cm-1": [-68, 64, 105, 105, 129, 129, 133, 137, 137, 183, 219, 275, 275, 281, 281], "highest_longitudinal_frequency_at_gamma_cm-1": 334, "frequencies_at_zone_boundary_cm-1": {"M": [-90, -18, 56, 94, 108, 109, 119, 122, 139, 149, 174, 178, 227, 243, 244, 275, 279, 287], "L": [-56, -56, 65, 65, 104, 104, 139, 139, 156, 156, 165, 165, 233, 233, 266, 266, 277, 277], "A": [68, 68, 72, 72, 72, 72, 136, 136, 136, 136, 144, 144, 222, 222, 278, 278, 278, 278]}, "dispersion_cm-1": {"(ζ, 0, 0)": {"ζ = 0": [-68, 0, 0, 0, 64, 105, 105, 129, 129, 133, 137, 183, 194, 219, 275, 275, 281, 334], "ζ = 1/8*": [-65, 16, 28, 38, 54, 105, 116, 118, 132, 144, 150, 181, 191, 210, 276, 279, 281, 329], "ζ = 1/4": [-63, -47, 32, 65, 102, 107, 110, 123, 133, 160, 163, 177, 192, 202, 277, 278, 279, 317], "ζ = 3/8*": [-83, -32, 48, 93, 101, 108, 119, 132, 133, 151, 174, 174, 208, 224, 263, 275, 279, 300], "ζ = 1/2": [-90, -18, 56, 94, 108, 109, 119, 122, 139, 149, 174, 178, 227, 243, 244, 275, 279, 287]}, "(ζ, ζ, 0)": {"ζ = 0": [-68, 0, 0, 0, 64, 105, 105, 129, 129, 133, 137, 183, 194, 219, 275, 275, 281, 334], "ζ = 1/6*": [-63, -53, 55, 67, 101, 108, 109, 128, 132, 162, 175, 181, 189, 198, 276, 277, 280, 311], "ζ = 1/4": [-77, -55, 78, 89, 97, 110, 116, 121, 142, 169, 180, 191, 198, 223, 262, 274, 279, 290], "ζ = 1/3*": [-71, -71, 80, 106, 106, 107, 107, 110, 158, 158, 182, 211, 213, 213, 264, 264, 279, 281], "ζ = 1/2": [-90, -18, 56, 94, 108, 109, 119, 122, 139, 149, 174, 178, 227, 243, 244, 275, 279, 287]}, "(0, 0, ζ)": {"ζ = 0": [0, 0, 0, 64, 105, 105, 113, 129, 129, 137, 137, 183, 219, 225, 275, 275, 281, 281], "ζ = 1/8*": [20, 20, 25, 65, 102, 102, 115, 130, 130, 137, 137, 180, 219, 225, 275, 275, 281, 281], "ζ = 1/4*": [39, 39, 47, 68, 95, 95, 120, 133, 133, 137, 137, 171, 220, 224, 276, 276, 280, 280], "ζ = 3/8*": [57, 57, 62, 70, 85, 85, 130, 135, 135, 137, 137, 159, 221, 223, 277, 277, 279, 279], "ζ = 1/2": [68, 68, 72, 72, 72, 72, 136, 136, 136, 136, 144, 144, 222, 222, 278, 278, 278, 278]}}, "density_of_states": {"bin_width_cm-1": 20, "percent_of_modes": [0, 1, 2, 4, 8, 11, 10, 7, 10, 6, 4, 3, 1, 14, 5, 1, 0], "percent_imaginary": 10.1}, "mean_frequency_cm-1": null, "zero_point_energy_meV_per_atom": null, "vibrational_entropy_J_per_K_mol_atoms": null, "isochoric_heat_capacity_J_per_K_mol_atoms": null}, "ground_state": {"method": "r²SCAN", "program": "our DFT code", "energy_above_hull_meV_per_atom": 97, "magnetic_order": "none"}, "notes_on_the_results": {"notes": ["There are imaginary modes at 7 of the 8 wavevectors that were calculated. The lowest calculated mode is 90i cm⁻¹ at M. It has 99% of its kinetic energy on Na. Na moves furthest. So the crystal would distort at 0 K, unless zero-point motion prevents it. Heat can make such a structure stable, which harmonic phonons can't show.", "The sums over the modes don't count as values, since they need every mode to be real. With every imaginary mode, which is 10.1% of all, taken as a real one of the same size, the sums over the zone give a mean frequency of 161 cm⁻¹, a zero-point energy of 29.8 meV per atom, and at 298 K an entropy of 35.8 and a heat capacity of 23.5 J/(K·mol of atoms).", "The remaining notes are on the crystal's structure and ground state.", "The crystal lies 97 meV per atom above another structure of this formula, a measured one (COD 4344366) in space group Fm-3m."]}, "run_times": {"this_property": ["Our DFT code, r²SCAN single point, 7 runs (6 atoms, 288 k-points): 7 to 21 s each on 4 vCPUs (Intel Xeon), summing to 2.2 min.", "Our DFT code, r²SCAN single point, 21 runs: from 6 s (12 atoms, 144 k-points) to 28 s (24 atoms, 72 k-points) on 16 vCPUs (Intel Xeon), summing to 5.9 min.", "Our DFT code, r²SCAN DFPT permittivity and Born charges with their ground state (6 atoms, 180 k-points, further k-points of its own for the field's response): 21 s on 4 vCPUs (Intel Xeon).", "phonopy, phonon spectrum and thermal properties from given force constants (6 atoms): 1 s on 4 vCPUs (AMD EPYC).", "phonopy, phonon density of states from given force constants (6 atoms): 1 s on 4 vCPUs (AMD EPYC).", "phonopy, phonon dispersion from given force constants (6 atoms): 2 s on 4 vCPUs (AMD EPYC).", "Together these used 1.8 vCPU-hours."]}}